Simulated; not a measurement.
{"formula": "Y4SeS3", "space_group": "Pm-3m", "property": "orbital make-up of the electronic states", "method": {"name": "r²SCAN, with Löwdin's projections of the states", "program": "our DFT code", "known_error": "In our tests on 61 crystals, our DFT code and VASP agreed within 0.05 eV on a centre and 1 point on a share nine times in ten, but another choice of orbitals often changes a share by 10 to 60% of itself, and typically moves a centre by 0.1 eV, or by 0.3 for an early metal's d and 0.7 for a metal's p."}, "notes": ["Our DFT code projects the states on free atoms' orbitals, made orthogonal by Löwdin's method, and our own script averages over energy, so counts and shares are approximate.", "A shell's centre is the mean energy of the middle 80% of its filled states, over all its element's atoms, and its marks are the means around their 10% and 90% points. Its count includes its share of the bonds, so a formally empty shell has one too.", "Energies are from the Fermi level, and states are counted down to −17 eV. A shell may have gaps between its marks, so its centre is a mean and needn't be a level. Weight in a distant band can pull a mark far out, and the centre too.", "Densities of states are of both spins, and are converged to about 5%, except beside narrow peaks and in dips. Those at the Fermi level are averaged over about 0.1 eV, so beside a steep edge they take in its tail.", "The rest of the states lies in shells that aren't named, such as most elements' outer s, or in no orbital, as between the atoms. Most metals' empty p shells aren't projected on, so their neighbours' counts and shares take in part of that weight.", "The d shell of Y is wide enough to take in part of the neighbours' states, so its weight in the filled states and at the Fermi level can be too high.", "These states are calculated without spin–orbit coupling, which would split Se 4p."], "structure": {"cell": {"a": 5.589}, "sites": [["Y", "1a", 0, 0, 0], ["Y", "3c", 0, 0.5, 0.5], ["Se", "1b", 0.5, 0.5, 0.5], ["S", "3d", 0.5, 0, 0]], "relaxed_in": "r²SCAN", "starting_structure": "a calculated one from the Alexandria database"}, "values": {"filled_shells": {"Y 4d": {"electrons_per_atom": 2.2, "centre_eV": null, "lower_mark_eV": null, "upper_mark_eV": -0.3}, "Se 4p": {"electrons_per_atom": 4.5, "centre_eV": -5.54, "lower_mark_eV": -6.7, "upper_mark_eV": -4.5}, "S 3p": {"electrons_per_atom": 4.7, "centre_eV": -5.54, "lower_mark_eV": -6.6, "upper_mark_eV": -4.7}}, "states_at_the_fermi_level_per_eV_per_atom": 0.46, "mean_states_per_eV_per_atom_in_ranges_from_the_fermi_level": {"−1.5 to 0 eV": 0.29, "−0.3 to 0 eV": 0.43, "0 to 0.3 eV": 0.47, "0 to 1.5 eV": 0.61}, "shares_at_the_fermi_level_percent": {"Y 4d": 83, "S 3p": 6, "Se 4p": 2, "the rest": 9}, "states_at_the_fermi_level_per_eV_per_atom_of_its_element": {"Y 4d": 0.75, "Se 4p": 0.074, "S 3p": 0.078}}, "ground_state": {"method": "r²SCAN", "program": "our DFT code", "energy_above_hull_meV_per_atom": 31, "magnetic_order": "none"}, "notes_on_the_results": {"notes": ["Part of Y 4d lies far down, among the s bands, which pull its lower mark down to −11.4 eV, and can pull its centre too, which comes out at −4.07 eV, so neither is given as a value.", "Within 1.5 eV of the Fermi level the density of states, per eV and atom and averaged over about 0.1 eV, is highest (0.76) at +1.20 eV. Within 1.5 eV of the Fermi level it is lowest (0.15) at the lower end of that range.", "The remaining notes are on the crystal's structure and ground state.", "The crystal lies 31 meV per atom above another structure of this formula, one from Alexandria in space group P6_3/mmc."]}, "run_times": {"this_property": ["Our DFT code, r²SCAN single point with density of states (8 atoms, 7×7×7 k-mesh, 12×12×12 k-mesh for the density of states): 31 s on 4 vCPUs (Intel Xeon)."]}}